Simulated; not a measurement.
{"formula": "SiP2O7", "space_group": "Pa-3", "property": "the electronic and static permittivities, Born charges and optical vibrations at Γ", "method": {"name": "the dielectric response, starting from the crystal as relaxed in HSEsol", "program": "our DFT code", "run_in": "HSEsol", "as_run": ["Our DFT code calculated the response to a field and the vibrations at Γ by perturbation theory in HSEsol, for the relaxed crystal."], "by_quantity": ["birefringence: HSEsol, of the electrons alone, at long wavelengths; in size", "refractive index: HSEsol, of the electrons alone, at long wavelengths"], "in_general": "Perturbation theory gives the electronic permittivity and, except in most magnets, the Born charges. Where it can't take the ground state's functional, another stands in. Harmonic vibrations give the ions' part. Against measurements, r²SCAN's electronic permittivity was typically 5% off (HSE06's 2%), at worst 31% high or 66% low, and the top frequency 3%. Across 120 crystals, r²SCAN's static permittivity was typically 4% off below 20, and 21% above. Our DFT code gives the electrons' response and force constants. A repeat uses VASP. Our own scripts take slopes where runs give only forces or Berry phases, impose symmetry and sum rules, find the modes, and apply Gonze and Lee's formulas.", "caveats": ["This is the small average cell, with straight P–O–P links. The real cubic crystal has a cell 27 times as large, in which most are bent."]}, "notes": ["Our DFT code calculated the response to a field and the vibrations at Γ by perturbation theory in HSEsol, for the relaxed crystal."], "values": {"electronic_permittivity": 2.53, "static_permittivity": 6.2, "refractive_index": 1.59, "birefringence": 0, "lowest_optical_vibration_at_Γ_in_cm⁻¹": 100, "highest_vibration_at_Γ_without_the_longitudinal_shift_in_cm⁻¹": 1392, "highest_vibration_at_Γ_with_the_longitudinal_shift_in_cm⁻¹": 1392}, "structure": {"cell": {"a": 7.636}, "sites": [["Si", "4a", 0, 0, 0], ["P", "8c", 0.3811, 0.3811, 0.3811], ["O", "4b", 0.5, 0.5, 0.5], ["O", "24d", 0.0609, 0.6952, 0.3996]], "relaxed_in": "HSEsol", "starting_structure": "a calculated one from the Materials Project"}, "notes_on_the_results": {"notes": ["Electronic permittivity ε∞, with the ions held: 2.53. Well below the gap and above the vibrations, the mean gives a refractive index of 1.590.", "Born charges in e, as means over directions: Si +4.55, P +3.95, O1 −1.92 (principal values −3.91, −0.92 and −0.92), O2 −1.76 (principal values −3.06, −1.13 and −1.08).", "Static permittivity, with the ions free and the cell held: 6.24. Of the 3.71 that the ions add to the mean, 1.61 comes from the vibration at 457 cm⁻¹ (kinetic energy 63% O, 22% Si and 16% P), 1.10 from that at 448 cm⁻¹ (60% O and 33% Si) and 0.42 from that at 1229 cm⁻¹ (66% O and 34% P). The polar vibrations' mean frequency, weighted by what each adds and taken over inverse squares, is 495 cm⁻¹. That leaves out those under 272 cm⁻¹, which together add only 0.10.", "Optical vibrations at Γ, without the longitudinal shift, run from 100 to 1392 cm⁻¹, and number 117. The lowest one's kinetic energy is 84% O, and the highest one's 69% O and 31% P. With the field that a long polar wave brings, the polar vibrations reach 1379 cm⁻¹ at most, so the highest frequency is still the 1392 of one that isn't polar."]}, "run_times": {"this_calculation": ["Our DFT code, HSEsol DFPT Γ-point phonons with their ground state (40 atoms, 3×3×3 k-mesh): 24 min on 32 vCPUs (AMD EPYC).", "Our DFT code, HSEsol single point (40 atoms, 2×2×2 k-mesh): 25 s on 16 vCPUs (AMD EPYC).", "Our DFT code, HSEsol DFPT permittivity and Born charges with their ground state (40 atoms, 2×2×2 k-mesh): 2.4 min on 16 vCPUs (AMD EPYC).", "Together these used 13 vCPU-hours."]}}